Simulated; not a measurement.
{"title": "Co-reactant's ligand exchange, on hydroxylated wurtzite ZnO(0001), with 5.6 bridging OH per nm²: first SnCl₄ binds at O–H and loses Cl as HCl; and in this step H₂O replaces the grafted group's Cl with OH, releasing HCl", "sort": "co-reactant's ligand exchange", "process": "Steps of this sort occur in a co-reactant's half-cycle of atomic layer deposition. These molecules and this surface are one of many combinations that were calculated for comparison, and need not be a working process.", "equation": "O–SnCl₃* + H₂O → O–SnCl₂(OH)* + HCl", "notation": "A star marks what is bound to the surface. The atoms before a grafted atom count the surface's hydrogens that its ligands have taken, and it may be bonded to more.", "surface": "hydroxylated wurtzite ZnO(0001), with 5.6 bridging OH per nm², carrying the product of O–H* + SnCl₄ → O–SnCl₃* + HCl. Its Sn atom is bonded to one O and one OH of the face's own", "molecules": ["SnCl₄, tin tetrachloride", "H₂O, water", "HCl, hydrogen chloride"], "series": [{"series": "on several surfaces: first SnCl₄ binds at X–H and loses Cl as HCl; and in this step H₂O replaces the grafted group's Cl with OH, releasing HCl", "what_changes": "the surface", "here": "hydroxylated wurtzite ZnO(0001), with 5.6 bridging OH per nm²"}, {"series": "on hydroxylated wurtzite ZnO(0001), with 5.6 bridging OH per nm²: first SnL₄ binds at O–H and loses L as HL; and in this step H₂O replaces the grafted group's L with OH, releasing HL", "what_changes": "the ligand L", "here": "Cl"}], "method": {"slab": "The slab was cut from the bulk crystal, with 4 bilayers, of which the lowest 2 are held. It has one OH for every two top Zn, at places that were sought with the learned potential PET-MAD and ranked in r²SCAN+rVV10. Its back has H on half of the O, which fills its bands. The cell has r²SCAN+rVV10's own lattice constants. The slab is undoped, so the field of the crystal's spontaneous polarisation isn't screened by carriers. For this record DFT relaxed all but the 54 held atoms of the slab's 117 (SnZn₄₈H₁₁O₅₄Cl₃), in a periodic cell of 11.17 by 11.17 Å at 120° (1.08 nm²) that is 27.5 Å high.", "dft": "Plane-wave PAW DFT in our DFT code, with a cutoff of 540 eV (around which the plane waves fade out), the Γ point alone, Gaussian smearing of 0.01 eV and a dipole correction. Each gas is one molecule in a box, at the same cutoff. Structures were converged on r²SCAN+rVV10's own forces, to 0.03 eV/Å unless a doubt says otherwise, by our optimiser, in which a learned potential only chooses the next point. Each energy is then a single point with a search for lower electronic states, magnetic ones included. The values in HSE06-D3(BJ), rev-vdW-DF2, RPBE and ωB97M-V are such single points on r²SCAN+rVV10's structures, and not those methods' own minima or saddles. RPBE has no dispersion term, so can put a state that dispersion binds, as it does a large adsorbed molecule, far too high.", "search": "Paths were searched with the potential PET-MAD (PET-MAD-S 1.6, learned from r²SCAN without spin), with D3(BJ) added. From 10 choices of reacting atoms it relaxed 209 poses with the bonds half made, tried to climb from 38 of them to saddles, and drove the bonds from 20 other starts, and found 13 paths, repeats included. The choices were of these sorts: at the grafted Sn, with the molecule's hydrogen going straight to the Cl; at the grafted Sn, with the molecule's proton passed on by an OH bonded to one Sn and one Zn; at the grafted Sn, with the molecule's proton passed on by an OH bonded to two Zn; at the grafted Sn, with the molecule's proton passed on by an OH bonded to three Zn. A second learned potential made 171 further searches for saddles and relaxed 200 poses of the adsorbed gas. 6 of the lowest paths were then tried in DFT. The record gives one that runs downhill from the gas if there is one, and otherwise the lowest, preferring those without side reactions. Each saddle has a negative curvature in DFT, and was followed down on both sides. A lower path, or another reaction altogether, may exist. Any barrier between the gas and the path's start wasn't searched for in DFT.", "zero_point_terms": "They are harmonic, from the vibrations of 10 atoms at and around the reacting bonds, with all the others held. Each is for r²SCAN+rVV10's own states, and needn't suit a method whose value is between others. ", "warnings": "The optimiser's points go through the program's interface for dynamics, which can warn of a trajectory's energy whenever the search jumps to an unrelated structure. A real change of electronic state at a given structure shows against its single point, and is then listed as a doubt."}, "known_errors": ["This sort of step missed our check against measurements. Against 4 measured apparent activation energies, of silanes with silica's OH and of water with Al–CH₃, with zero-point terms added, r²SCAN+rVV10 was off by 0.27 eV on average (31% of their mean size), and too low in 2. On the same structures the error was 0.26 eV (30%) in HSE06-D3(BJ), 0.28 eV (33%) in rev-vdW-DF2, 0.48 eV (56%) in RPBE. Of 5 differences over 0.3 eV between those cases, r²SCAN+rVV10 had the right sign in 3, and was off by 0.45 eV (55%) on average. One reference was measured in supercritical CO₂, and one is our slope through two measured rates. No barrier of a metal precursor, or on a nitride, was checked. As a rough test of energies, one molecule's ligand exchanges in r²SCAN+rVV10 released this share of a whole cycle's measured heat, which includes the film's condensation: 72% for Al₂O₃.", "In 97 random steps of this kind, searched with one potential, a second search with twice the tries found a path more than 0.1 eV lower, or one with no barrier, in 16, where barriers averaged 0.9 eV. Three slower ones hadn't ended, and neither search can find a mechanism that wasn't among its routes.", "On our structures, mostly of non-metals, VASP's single points repeated 133 of r²SCAN+rVV10's barriers to 0.008 eV on average (1% of their mean size), and 159 reaction energies to 0.012 eV (1%). A finer k-mesh moved such values by under 0.01 eV on average (under 1%), and by 0.17 eV at most.", "Energies are electronic ones, extrapolated to no smearing, with no zero-point, thermal or entropy terms and no spin–orbit coupling. They hold for this slab and coverage, and the slab's size wasn't varied for this case."], "doubts": ["Some of these results are doubtful; see the notes after them."], "reacting_bonds": {"site_and_mechanism": "at the grafted Sn, with the molecule's hydrogen going straight to the Cl", "bonds_to_form": ["H119–Cl115", "Sn114–O118"], "bonds_to_break": ["O118–H119"], "bonds_free_to_break_or_stay": ["Sn114–Cl115"]}, "outcome": "Two saddles were found on the path. The path's largest rise is from the adsorbed complex to the products apart.", "values": [{"quantity": "barrier", "definition": "The energy of saddle 2 less that of the adsorbed complex. It's the path's largest rise from a minimum to a later saddle. The path itself starts 0.92 eV above the latter, and no barrier between those two was calculated.", "eV": {"r²SCAN+rVV10": 1.58, "HSE06-D3(BJ)": 1.61, "rev-vdW-DF2": 1.46, "RPBE": 1.1, "ωB97M-V": 1.57}, "agreement": "The slab's 4 methods with dispersion span 0.15 eV, or 9% of r²SCAN+rVV10's value.", "zero_point_term_to_add_eV": {"r²SCAN+rVV10": -0.14}}, {"quantity": "saddle's energy from the gas", "definition": "The energy of saddle 2 less that of the reactants apart. It's negative where the saddle lies below the gas's level.", "eV": {"r²SCAN+rVV10": 0.15, "HSE06-D3(BJ)": 0.2, "rev-vdW-DF2": 0.16, "RPBE": 0.3, "ωB97M-V": 0.29}, "agreement": "The slab's 4 methods with dispersion agree on the sign, and span 0.14 eV, or 93% of r²SCAN+rVV10's value. RPBE, without dispersion, has the same sign as r²SCAN+rVV10.", "zero_point_term_to_add_eV": {"r²SCAN+rVV10": -0.01}}, {"quantity": "reverse barrier, out of an earlier well", "definition": "The energy of saddle 1 less that of intermediate 1. It's the largest such rise on the way back from the path's end. Intermediate 1 comes before the step's own change is complete, and from the path's end back to it the largest rise is only 0.02 eV in r²SCAN+rVV10.", "eV": {"r²SCAN+rVV10": 0.12, "HSE06-D3(BJ)": 0.13, "rev-vdW-DF2": 0.13, "RPBE": 0.07, "ωB97M-V": 0.06}, "agreement": "The slab's 4 methods with dispersion span 0.07 eV, or 58% of r²SCAN+rVV10's value.", "zero_point_term_to_add_eV": {"r²SCAN+rVV10": 0.02}}, {"quantity": "largest rise", "definition": "Each method's own largest rise from one state to a later one, between the reactants and the products, among the states that it calculated. In r²SCAN+rVV10 it's from the adsorbed complex to the products apart.", "eV": {"r²SCAN+rVV10": 2.07, "HSE06-D3(BJ)": 2.08, "rev-vdW-DF2": 1.89, "RPBE": 1.29, "ωB97M-V": 1.93}, "agreement": "The slab's 4 methods with dispersion span 0.19 eV, or 9% of r²SCAN+rVV10's value.", "zero_point_term_to_add_eV": {"r²SCAN+rVV10": -0.19}}, {"quantity": "adsorption energy", "definition": "The energy of the adsorbed complex less that of the reactants apart. It's negative where the gas binds. The value includes a change of the surface's own, in which Zn91–O108 and Zn99–O105 parted. Only places near the reacting sites were searched.", "eV": {"r²SCAN+rVV10": -1.43, "HSE06-D3(BJ)": -1.41, "rev-vdW-DF2": -1.3, "RPBE": -0.8, "ωB97M-V": -1.29}, "agreement": "The slab's 4 methods with dispersion agree on the sign, and span 0.14 eV, or 10% of r²SCAN+rVV10's value. RPBE, without dispersion, has the same sign as r²SCAN+rVV10.", "zero_point_term_to_add_eV": {"r²SCAN+rVV10": 0.12}}, {"quantity": "reaction energy", "definition": "The energy of the products apart less that of the reactants apart. It's negative where the step releases energy. The surface after was relaxed from this path's end, and may not be in its lowest form.", "eV": {"r²SCAN+rVV10": 0.63, "HSE06-D3(BJ)": 0.68, "rev-vdW-DF2": 0.59, "RPBE": 0.49, "ωB97M-V": 0.64}, "agreement": "The slab's 4 methods with dispersion agree on the sign, and span 0.09 eV, or 14% of r²SCAN+rVV10's value. RPBE, without dispersion, has the same sign as r²SCAN+rVV10.", "zero_point_term_to_add_eV": {"r²SCAN+rVV10": -0.06}}, {"quantity": "reaction energy to the lowest product found", "definition": "The same equation's energy, to the lowest product of a separate search over sites and conformers, which a learned potential proposed and DFT relaxed. No path to that product was calculated. This case's series take this value. Its route or site, before it relaxed: at the grafted Sn, with the molecule's proton passed on by an OH bonded to one Sn and one Zn. In it Zn92 is bonded to O103, O83, O85 and O80; O106 is bonded to H119, Zn102 and Sn114; Sn114 is bonded to O103, O106, O118, Cl115 and Cl116; O118 is bonded to H120, Zn94 and Sn114; H119 is bonded to O106. The surface has also rebuilt (Zn97–Cl116 formed, and Zn94–O105 and Zn97–O103 parted), which the value includes.", "eV": {"r²SCAN+rVV10": 0.21, "HSE06-D3(BJ)": 0.22, "rev-vdW-DF2": 0.14, "RPBE": 0.05, "ωB97M-V": 0.28}, "agreement": "The slab's 4 methods with dispersion agree on the sign, and span 0.14 eV, or 67% of r²SCAN+rVV10's value. RPBE, without dispersion, has the same sign as r²SCAN+rVV10."}, {"quantity": "reaction energy before anything leaves", "definition": "The energy of the path's end less that of the reactants apart.", "eV": {"r²SCAN+rVV10": 0.13, "HSE06-D3(BJ)": 0.16, "rev-vdW-DF2": 0.11, "RPBE": 0.23, "ωB97M-V": 0.25}, "agreement": "The slab's 4 methods with dispersion agree on the sign, and span 0.14 eV, or 108% of r²SCAN+rVV10's value. RPBE, without dispersion, has the same sign as r²SCAN+rVV10.", "zero_point_term_to_add_eV": {"r²SCAN+rVV10": -0.01}}, {"quantity": "desorption energy of what leaves", "definition": "The energy of the products apart less that of the path's end. It includes the surface's relaxation afterwards, and no barrier to it was searched for.", "eV": {"r²SCAN+rVV10": 0.5, "HSE06-D3(BJ)": 0.52, "rev-vdW-DF2": 0.47, "RPBE": 0.26, "ωB97M-V": 0.39}, "agreement": "The slab's 4 methods with dispersion agree on the sign, and span 0.13 eV, or 26% of r²SCAN+rVV10's value. RPBE, without dispersion, has the same sign as r²SCAN+rVV10.", "zero_point_term_to_add_eV": {"r²SCAN+rVV10": -0.06}}], "rate_constants": {"about": "log₁₀ of rates in s⁻¹ over one saddle at one site, by harmonic transition-state theory. Each takes its method's energies, and r²SCAN+rVV10's quantum vibrations of the atoms that the zero-point terms cover, with those under 50 cm⁻¹ raised to that. The spread is that of the methods with dispersion. It isn't the whole error, since tunnelling, other paths, anharmonic motion and the other atoms' entropy are left out. None is given where a barrier is too low for the theory, or from a molecule that the method binds by under 3kT. They haven't been checked against measurements, and aren't rates of growth or etching.", "tables": [{"of": "From the gas over saddle 2. It's for a free site and an ideal gas at 1 Torr, and holds while adsorbed molecules mostly desorb again. None is given where they would mostly fill the site. The products lie above this saddle, so the whole step can be far slower. ", "rates": [{"celsius": 300, "log10_per_second": {"r²SCAN+rVV10": null, "HSE06-D3(BJ)": 0.6, "rev-vdW-DF2": 1.0, "RPBE": -0.2, "ωB97M-V": -0.1}}, {"celsius": 400, "log10_per_second": {"r²SCAN+rVV10": 1.3, "HSE06-D3(BJ)": 0.9, "rev-vdW-DF2": 1.2, "RPBE": 0.2, "ωB97M-V": 0.3}, "spread_in_decades": 1.0}]}, {"of": "From the adsorbed complex over saddle 2. The molecule can desorb instead, so this doesn't rank gases by how readily they react. The products lie above this saddle, so the whole step can be far slower. ", "rates": [{"celsius": 100, "log10_per_second": {"r²SCAN+rVV10": -6.1, "HSE06-D3(BJ)": -6.5, "rev-vdW-DF2": -4.5, "RPBE": 0.4, "ωB97M-V": -6.0}, "spread_in_decades": 2.0}, {"celsius": 200, "log10_per_second": {"r²SCAN+rVV10": -1.9, "HSE06-D3(BJ)": -2.2, "rev-vdW-DF2": -0.6, "RPBE": 3.3, "ωB97M-V": -1.8}, "spread_in_decades": 1.6}, {"celsius": 300, "log10_per_second": {"r²SCAN+rVV10": 0.9, "HSE06-D3(BJ)": 0.7, "rev-vdW-DF2": 2.0, "RPBE": 5.2, "ωB97M-V": 1.0}, "spread_in_decades": 1.3}, {"celsius": 400, "log10_per_second": {"r²SCAN+rVV10": 2.9, "HSE06-D3(BJ)": 2.7, "rev-vdW-DF2": 3.8, "RPBE": 6.5, "ωB97M-V": 2.9}, "spread_in_decades": 1.1}]}, {"of": "Backwards from intermediate 1 over saddle 1.", "rates": [{"celsius": 100, "log10_per_second": {"r²SCAN+rVV10": 10.5, "HSE06-D3(BJ)": 10.4, "rev-vdW-DF2": 10.4, "RPBE": 11.2, "ωB97M-V": 11.4}, "spread_in_decades": 1.0}, {"celsius": 200, "log10_per_second": {"r²SCAN+rVV10": 11.0, "HSE06-D3(BJ)": 10.9, "rev-vdW-DF2": 10.9, "RPBE": 11.5, "ωB97M-V": 11.6}, "spread_in_decades": 0.7}, {"celsius": 300, "log10_per_second": {"r²SCAN+rVV10": 11.3, "HSE06-D3(BJ)": 11.2, "rev-vdW-DF2": 11.2, "RPBE": 11.7, "ωB97M-V": 11.8}, "spread_in_decades": 0.6}, {"celsius": 400, "log10_per_second": {"r²SCAN+rVV10": 11.5, "HSE06-D3(BJ)": 11.4, "rev-vdW-DF2": 11.4, "RPBE": 11.8, "ωB97M-V": 11.9}, "spread_in_decades": 0.5}]}]}, "states": {"about": "All of these are r²SCAN+rVV10's, unless a key names another method. An atom's number is its place in the cell, and a bonded neighbour is any atom within about 1.3 times the sum of the covalent radii, which at a saddle can be a mere contact. Energies count from the surface before the step, with any arriving gas far away. An imaginary wavenumber is from DFT's curvature along a direction that the optimiser's model gave, so its size is a lower limit. Stiff vibrations are the harmonic ones above 1300 cm⁻¹, of the atoms around the reacting bonds alone. A slab's gap and edges are those of the whole thin slab at its k-points, surface states and underside included, so they aren't the material's own. Where a molecule has no bound empty level, its LUMO is a state of its box. The dipole is the whole cell's, and is positive where its positive end is on top.", "in_order": [{"state": "the surface before the step", "is": "a minimum", "lengths_Å": {"Sn114–Cl115": 2.32}, "stiff_vibrations_per_cm": [3323], "bonded_neighbours_Å": {"Sn114": "O103 1.92, O106 2.02, Cl115 2.32, Cl116 2.46, Cl117 2.62", "Cl115": "Sn114 2.32"}, "bader_charges_e": {"Sn114": 2.26, "Cl115": -0.55}, "gap_eV": {"r²SCAN+rVV10": 1.63, "HSE06-D3(BJ)": 2.94}, "band_edges_from_the_vacuum_eV": {"r²SCAN+rVV10": {"highest_filled": -6.25, "lowest_empty": -4.62}, "HSE06-D3(BJ)": {"highest_filled": -7.1, "lowest_empty": -4.16}}, "dipole_e_Å": -0.85}, {"state": "the arriving gas", "is": "a molecule of H₂O", "lengths_Å": {"O118–H119": 0.96}, "stiff_vibrations_per_cm": [1642, 3811, 3913], "bonded_neighbours_Å": {"O118": "H119 0.96, H120 0.96", "H119": "O118 0.96"}, "bader_charges_e": {"O118": -1.13, "H119": 0.57}, "homo_lumo_gap_eV": {"r²SCAN+rVV10": 7.22, "HSE06-D3(BJ)": 7.97}}, {"state": "the adsorbed complex", "is": "a minimum off the path, the lowest that was found with the gas whole, which may lie at another site", "energy_eV": -1.43, "lengths_Å": {"O118–H119": 1.01, "O118–Zn91": 2.02, "H119–O105": 1.64}, "stiff_vibrations_per_cm": [1687, 2711, 2961, 3258], "bonded_neighbours_Å": {"Zn91": "O87 1.96, O79 1.96, O82 1.97, O118 2.02", "O105": "H110 0.96, Zn94 1.95", "O118": "H120 0.99, H119 1.01, Zn91 2.02", "H119": "O118 1.01"}, "bader_charges_e": {"Zn91": 1.31, "O105": -1.24, "O118": -1.26, "H119": 0.65, "sum over the atoms from the gas": 0.02}, "gap_eV": {"r²SCAN+rVV10": 1.67, "HSE06-D3(BJ)": 2.98}, "dipole_e_Å": -0.92, "other_bonds_since_the_reactants": "Zn91–O118 and Zn99–O108 formed, and Zn91–O108, Zn96–O108 and Zn99–O105 parted"}, {"state": "the path's start", "is": "a minimum", "energy_eV": -0.51, "lengths_Å": {"H119–Cl115": 3.44, "Sn114–O118": 2.35, "O118–H119": 0.97, "Sn114–Cl115": 2.34}}, {"state": "saddle 1", "is": "a saddle", "energy_eV": 0.12, "lengths_Å": {"H119–Cl115": 1.95, "Sn114–O118": 2.18, "O118–H119": 1.02, "Sn114–Cl115": 3.13}, "angles_deg": {"O118–H119–Cl115": 150, "Sn114–Cl115–H119": 52, "H119–O118–Sn114": 94, "Cl115–Sn114–O118": 63}, "imaginary_wavenumber_per_cm": 80, "stiff_vibrations_per_cm": [1606, 2782, 3394, 3694], "bonded_neighbours_Å": {"Sn114": "O103 1.90, O106 2.01, O118 2.18, Cl116 2.40, Cl117 2.57", "Cl115": "none", "O118": "H120 0.97, H119 1.02, Sn114 2.18", "H119": "O118 1.02"}, "bader_charges_e": {"Sn114": 2.33, "Cl115": -0.74, "O118": -1.19, "H119": 0.62}, "gap_eV": {"r²SCAN+rVV10": 1.61, "HSE06-D3(BJ)": 2.92}, "dipole_e_Å": -0.79}, {"state": "intermediate 1", "is": "a minimum", "energy_eV": 0.0, "lengths_Å": {"H119–Cl115": 1.81, "Sn114–O118": 2.14, "O118–H119": 1.06, "Sn114–Cl115": 3.77}, "stiff_vibrations_per_cm": [1575, 2219, 3140, 3698], "bonded_neighbours_Å": {"Sn114": "O103 1.89, O106 2.00, O118 2.14, Cl116 2.41, Cl117 2.57", "Cl115": "none", "O118": "H120 0.97, H119 1.06, Sn114 2.14", "H119": "O118 1.06"}, "bader_charges_e": {"Sn114": 2.33, "Cl115": -0.73, "O118": -1.19, "H119": 0.61}, "gap_eV": {"r²SCAN+rVV10": 1.6, "HSE06-D3(BJ)": 2.92}, "dipole_e_Å": -0.77, "other_bonds_since_the_reactants": "Zn91–O105 formed"}, {"state": "saddle 2", "is": "a saddle", "energy_eV": 0.15, "lengths_Å": {"H119–Cl115": 1.38, "Sn114–O118": 2.0, "O118–H119": 1.5, "Sn114–Cl115": 3.97}, "angles_deg": {"O118–H119–Cl115": 176, "Sn114–Cl115–H119": 31, "H119–O118–Sn114": 109, "Cl115–Sn114–O118": 44}, "imaginary_wavenumber_per_cm": 77, "stiff_vibrations_per_cm": [1732, 3601, 3762], "bonded_neighbours_Å": {"Sn114": "O103 1.90, O118 2.00, O106 2.03, Cl116 2.43, Cl117 2.61", "Cl115": "H119 1.38", "O118": "H120 0.97, Sn114 2.00", "H119": "Cl115 1.38"}, "bader_charges_e": {"Sn114": 2.35, "Cl115": -0.53, "O118": -1.17, "H119": 0.46}, "gap_eV": {"r²SCAN+rVV10": 1.62, "HSE06-D3(BJ)": 2.94}, "dipole_e_Å": -0.88}, {"state": "the path's end", "is": "a minimum", "energy_eV": 0.13, "lengths_Å": {"H119–Cl115": 1.36, "Sn114–O118": 1.99, "O118–H119": 1.58, "Sn114–Cl115": 4.08}, "stiff_vibrations_per_cm": [1977, 3310, 3769], "bonded_neighbours_Å": {"Sn114": "O103 1.91, O118 1.99, O106 2.02, Cl116 2.43, Cl117 2.63", "Cl115": "H119 1.36", "O118": "H120 0.97, Sn114 1.99", "H119": "Cl115 1.36"}, "bader_charges_e": {"Sn114": 2.36, "Cl115": -0.5, "O118": -1.18, "H119": 0.44}, "gap_eV": {"r²SCAN+rVV10": 1.62, "HSE06-D3(BJ)": 2.94}, "dipole_e_Å": -0.96}, {"state": "the surface after the step", "is": "a minimum", "lengths_Å": {"Sn114–O118": 1.95}, "stiff_vibrations_per_cm": [3395, 3799], "bonded_neighbours_Å": {"Sn114": "O103 1.92, O118 1.95, O106 2.03, Cl116 2.46, Cl117 2.62", "O118": "H120 0.96, Sn114 1.95"}, "bader_charges_e": {"Sn114": 2.36, "O118": -1.17}, "gap_eV": {"r²SCAN+rVV10": 1.63, "HSE06-D3(BJ)": 2.94}, "band_edges_from_the_vacuum_eV": {"r²SCAN+rVV10": {"highest_filled": -6.12, "lowest_empty": -4.49}, "HSE06-D3(BJ)": {"highest_filled": -6.99, "lowest_empty": -4.05}}, "dipole_e_Å": -0.77}, {"state": "the leaving gas", "is": "a molecule of HCl", "lengths_Å": {"H119–Cl115": 1.28}, "stiff_vibrations_per_cm": [2972], "bonded_neighbours_Å": {"Cl115": "H119 1.28", "H119": "Cl115 1.28"}, "bader_charges_e": {"Cl115": -0.29, "H119": 0.29}, "homo_lumo_gap_eV": {"r²SCAN+rVV10": 7.77, "HSE06-D3(BJ)": 8.29}}]}, "structures": {"about": "Positions in Å of the reacting groups and the atoms that hold them, with the vacuum along +z. The slab is periodic in its plane, so two bonded atoms may be printed a cell apart. The minima and saddles are r²SCAN+rVV10's.", "the path's start": "O103 -1.81 9.51 17.33; O106 -1.90 6.33 17.22; Sn114 -1.68 7.94 18.46; Cl115 -1.00 6.67 20.31; Cl116 -4.05 8.00 19.06; Cl117 0.95 7.92 17.78; O118 -1.38 9.85 19.80; H119 -2.14 9.92 20.39; H120 -1.63 10.29 18.95", "saddle 1": "O103 -1.76 9.69 17.35; O106 -2.05 6.44 17.20; Sn114 -1.61 8.05 18.32; Cl115 -0.75 5.33 19.60; Cl116 -3.69 8.03 19.51; Cl117 0.89 7.87 17.75; O118 -0.74 8.11 20.31; H119 -0.53 7.12 20.34; H120 -1.50 8.23 20.91", "saddle 2": "O103 -1.43 9.69 17.27; O106 -1.81 6.31 17.23; Sn114 -1.51 8.05 18.23; Cl115 -0.11 4.76 19.94; Cl116 -3.86 8.12 18.85; Cl117 1.04 7.72 17.76; O118 -0.96 7.50 20.08; H119 -0.48 6.08 20.04; H120 -1.74 7.50 20.64", "the path's end": "O103 -1.43 9.64 17.28; O106 -1.83 6.29 17.21; Sn114 -1.51 8.00 18.24; Cl115 0.09 4.72 20.07; Cl116 -3.86 8.09 18.85; Cl117 1.05 7.68 17.75; O118 -0.94 7.46 20.07; H119 -0.35 6.00 20.08; H120 -1.72 7.45 20.64"}, "notes_on_the_results": {"doubts": ["The path's start lies 0.92 eV above the adsorbed complex. No path up to it was converged, so a higher saddle may lie there. Or a much easier way may start from that complex.", "At saddle 2 none of the step's own bonds is clearly forming or breaking: each is either well beyond a bond's length or little changed by the unstable mode, in which O105 moves most. So it's either a very loose saddle or that of another motion on the way, such as a group's turning. Values that rest on it are this path's, and a better path may lie lower.", "In the adsorbed complex, from which the barrier counts, the gas is bonded to Zn91 and not to the reacting site. It binds there by 1.43 eV in r²SCAN+rVV10, so much of that value may be its release, and not the reaction's own barrier."]}, "run_times": ["search for the lowest product with the learned potential PET-MAD and D3(BJ), 2 runs (119 to 120 atoms): 386 to 429 s each on 16 vCPUs (AMD EPYC, Intel Xeon).", "first guesses at the step's saddles with the learned potential PET-MAD and D3(BJ), 2 runs (119 to 120 atoms): 428 to 558 s each on 16 vCPUs (AMD EPYC).", "relaxations with a learned potential, and not DFT, 3 runs (117 to 120 atoms): 17 to 51 s each on one shared H100.", "checks of the proposed structures with the learned potential PET-MAD and D3(BJ), 3 runs (119 to 120 atoms): 30 to 748 s each on 8 vCPUs (AMD EPYC).", "r²SCAN+rVV10 relaxation in our DFT code, with the learned potential PET-MAD choosing the steps, 16 runs (114 to 120 atoms): 33 to 466 s each on 16 vCPUs (AMD EPYC, Intel Xeon).", "r²SCAN+rVV10 single point in our DFT code, with a search for lower electronic states, 21 runs (114 to 120 atoms): 41 to 251 s each on 16 vCPUs (AMD EPYC, AMD EPYC 9755, Intel Xeon, Intel Xeon Platinum 8488C).", "r²SCAN+rVV10 relaxation of a molecule in our DFT code, with the learned potential PET-MAD choosing the steps, 3 runs (2 to 5 atoms): 12 to 23 s each on 8 vCPUs (AMD EPYC).", "r²SCAN+rVV10 single point of a molecule in our DFT code, with a search for lower electronic states, 3 runs (2 to 5 atoms): 15 to 33 s each on 8 vCPUs (AMD EPYC, AMD EPYC 9755).", "search for the step's paths with the learned potential PET-MAD and D3(BJ) (120 atoms): 7,567 s on 16 vCPUs (AMD EPYC).", "searches for saddles and their ends with a learned potential, and not DFT, 3 runs (120 atoms): 46 to 779 s each on one shared H100.", "turning groups about their bonds, with no energies: 2 s on 4 vCPUs (AMD EPYC).", "r²SCAN+rVV10 search for saddles and their ends in our DFT code, with the learned potential PET-MAD choosing the steps (120 atoms): 1,113 s on 16 vCPUs (AMD EPYC).", "rev-vdW-DF2 single point in our DFT code, with a search for lower electronic states, 3 runs (117 to 120 atoms): 54 to 90 s each on 16 vCPUs (AMD EPYC, Intel Xeon).", "RPBE single point in our DFT code, with a search for lower electronic states, 3 runs (117 to 120 atoms): 51 to 87 s each on 16 vCPUs (AMD EPYC 9755, Intel Xeon).", "HSE06-D3(BJ) single point in our DFT code, with a search for lower electronic states, 3 runs (117 to 120 atoms): 14 to 17 s each on one H100.", "ωB97M-V single point in our DFT code, with a search for lower electronic states, 2 runs (117 to 118 atoms): 765 to 1,500 s each on 16 vCPUs (Intel Xeon).", "rev-vdW-DF2 single point of a molecule in our DFT code, with a search for lower electronic states, 2 runs (2 to 3 atoms): 11 to 14 s each on 8 vCPUs (AMD EPYC, AMD EPYC 9755).", "RPBE single point of a molecule in our DFT code, with a search for lower electronic states, 2 runs (2 to 3 atoms): 6 to 9 s each on 8 vCPUs (AMD EPYC, AMD EPYC 9755).", "HSE06-D3(BJ) single point of a molecule in our DFT code, with a search for lower electronic states, 2 runs (2 to 3 atoms): 11 to 12 s each on 8 vCPUs (AMD EPYC, AMD EPYC 9755).", "ωB97M-V single point of a molecule in our DFT code, with a search for lower electronic states, 2 runs (2 to 3 atoms): 34 to 64 s each on 8 vCPUs (AMD EPYC, AMD EPYC 9755).", "rev-vdW-DF2 single points on 5 structures in our DFT code, with a search for lower electronic states (120 atoms): 286 s on 16 vCPUs (AMD EPYC).", "RPBE single points on 5 structures in our DFT code, with a search for lower electronic states (120 atoms): 171 s on 16 vCPUs (AMD EPYC).", "HSE06-D3(BJ) single points on 5 structures in our DFT code, with a search for lower electronic states (120 atoms): 77 s on one H100.", "ωB97M-V single points on 5 structures in our DFT code, with a search for lower electronic states (120 atoms): 120 s on one H100.", "r²SCAN+rVV10 force constants by finite differences in our DFT code, 7 runs (117 to 120 atoms): 394 to 1,485 s each on 16 vCPUs (AMD EPYC, Intel Xeon, Intel Xeon Platinum 8488C).", "r²SCAN+rVV10 force constants by finite differences in our DFT code, 2 runs (2 to 3 atoms): 34 to 35 s each on 8 vCPUs (AMD EPYC).", "ωB97M-V single point in our DFT code, with a search for lower electronic states (120 atoms): 26 s on one H100."]}